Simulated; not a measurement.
{"film": "amorphous In–Ga–Zn oxide (In:Ga:Zn = 3:1:2)", "defect": "an oxygen vacancy", "method": "Plane-wave PAW DFT in VASP 6.6.1, with the potentials In_d, Ga_d_GW, Zn, O and H, at 450 eV, in a periodic amorphous cell of about 72 metal atoms, made self-consistent at the one k-point (¼, ¼, ¼). Each run begins with a rough one in PBEsol, which in a charged cell gives a BRMIX warning, as it starts from neutral atoms. Every run is a single point at a structure that r²SCAN relaxed in our DFT code, in a cell that a learned potential had quenched. A defect's structure is a minimum from a search about one site. It needn't be the lowest there, nor its charge the stable one. The cell has one defect for about 100 O, and a uniform background cancels any charge. Its O are matched to the perfect film's by the least movement, which also names any vacant site, and a distance from the defect is from the nearest of that site and its H. r²SCAN and LAK are meta-GGAs, and HSE06 is a screened hybrid. A quadrupole coupling, as NMR sees it, is C_Q = eQV_zz/h, where V_zz is the largest principal value in size of the electric field gradient at the nucleus, with the atoms at rest and no spin. η is that tensor's asymmetry, from 0 to 1, and near 1 the sign of C_Q means little. Q is 2.85783 for ²H, −25.58 for ¹⁷O, 772 for ¹¹⁵In, 107 for ⁷¹Ga and 122 for ⁶⁷Zn, in mb (Pyykkö, Mol. Phys. 116, 1328, 2018), the last good to 8%. The cores are frozen, so their polarisation is left out. The atoms described are any H, any hydroxyl's O, the nearest metal to any H on metal and, where electrons are trapped, the nearby metal or pair of metals whose spheres gain most s electrons in r²SCAN. Beside an H, those must also match the metals that hold the electrons in our DFT code. If that leaves no O or no metal, the most changed one is added, which is that within 4 Å whose 1s level the defect moves most, up or down. In, Ga and Zn count as bonded to O within 2.65, 2.35 and 2.5 Å, and to H within 2.45, 2.2 and 2.25, and H to O within 1.3.", "film's_making": "The film is modelled by 7 cubic, periodic and stoichiometric cells of 168 atoms, with no surface and no hydrogen of their own. A learned potential cooled each from a melt, at 10 K/ps from 1,900 to 700 K, at no pressure. 1 more of this film's cells was dropped for beginning to crystallise. r²SCAN relaxed the cells to zero pressure, though a cube keeps a shear stress of about 1 GPa, and aged them: it put a vacancy (neutral, and +2) or a proton at each O, or a hydride beside each metal atom, relaxed, undid that and relaxed again, and kept any form that was over 0.04 eV lower with no O–O or metal–metal bond. A wider search can still find lower ones. A sputtered or ALD film isn't made so, and its structure may differ.", "known_errors": "Against PySCF's r²SCAN with all electrons in 11 small molecules, the gradients at In, Ga and Zn were on average 10 to 12% too small with the usual potentials, and 2 to 4% with semicore ones, which free the next s and p shells. With either they were about 4% too small at O, and 3% too large at H. In four cells of amorphous InGaZnO₄, semicore potentials raised In's by 10%, Ga's by 9% and Zn's by 4%. No value here is corrected for that. In five defects' cells with the usual potentials, a cutoff of 600 eV or four k-points moved an element's in r²SCAN by under 1% on average. No larger cell was tried, and no second code has repeated a film.", "lab_check": "Against seven measured couplings of Zn, Ga and O in crystalline oxides and hydroxides, r²SCAN's median miss was 20%, which misses our bar of 15%, LAK's 20% and HSE06's 18%. r²SCAN's were 20 to 26% too small at three Ga, 43% at the one Zn, and up to 17% too large at three O. With semicore potentials, which we tried afterwards, its median miss was 18%. We found none at In or H, or in a film.", "series": "Quadrupole couplings: oxygen vacancies in amorphous In–Ga–Zn oxide (In:Ga:Zn = 3:1:2)", "cell": {"name": "cell 1, site 101", "atoms_with_no_defect": "In36 Ga12 Zn24 O96", "side_Å": 12.97, "film's_density_g/cm³": 6.19}, "charge": "+2", "metals_about_the_vacant_site_in_the_perfect_film": "In2Zn2", "atoms_within_4_Å_of_the_defect_or_described_below,_by_their_numbers_in_this_cell,_xyz_in_Å": "the vacant site: 0.00 0.00 0.00; O 156: 1.33 -0.25 -1.01; Zn 53: 1.38 -0.99 0.76; In 10: 0.67 1.64 -1.29; In 11: -0.21 -1.37 -1.80; Zn 56: -1.29 -0.06 2.13; O 129: 0.34 -1.00 2.37; O 76: 1.25 1.60 1.62; O 152: -1.08 0.61 -2.37; O 97: 0.66 -2.76 -0.42; O 103: -2.14 -1.69 -1.13; O 93: -2.78 -0.13 1.06; O 83: -0.60 2.98 -0.30; O 163: 3.26 -0.61 1.24; Zn 54: 3.08 1.54 0.97; In 14: -3.11 0.16 -1.76; O 109: 2.79 2.10 -0.93; Zn 52: 0.53 3.36 1.36; In 33: 1.37 0.78 3.54; O 77: -0.97 1.12 3.60; In 15: -3.24 -2.16 0.87", "about_this_form": ["A wider search in r²SCAN has since found a lower form at this site and charge."], "nuclei": [{"nucleus": "¹⁷O of atom 93", "is": "the most changed O within 4 Å", "neighbours_(and_how_many_O_each_metal_has)": "Zn at 1.83 Å (3 O), In at 2.09 Å (5 O), In at 2.11 Å (6 O)", "from_the_defect_Å": 2.98, "in_the_perfect_film": "Zn at 1.90 Å (4 O), In at 2.05 Å (5 O), In at 2.06 Å (6 O)", "moved_from_there_Å": 0.19, "in_the_perfect_film_in_r²SCAN": {"C_Q_MHz": 5.36, "η": 0.11}, "C_Q_MHz": {"r²SCAN": 4.19, "LAK": 3.89, "HSE06": 4.39}, "η": {"r²SCAN": 0.22, "LAK": 0.27, "HSE06": 0.16}}, {"nucleus": "⁶⁷Zn of atom 56", "is": "the most changed metal within 4 Å", "neighbours": "O at 1.83, 1.90 and 1.92 Å; nearest metal Zn at 2.83 Å", "from_the_defect_Å": 2.49, "in_the_perfect_film": "O at 1.90, 1.97, 2.01 and 2.03 Å; nearest metal Zn at 2.78 Å", "moved_from_there_Å": 0.54, "in_the_perfect_film_in_r²SCAN": {"C_Q_MHz": 35.0, "η": 0.19}, "C_Q_MHz": {"r²SCAN": 51.3, "LAK": 52.1, "HSE06": 52.3}, "η": {"r²SCAN": 0.48, "LAK": 0.47, "HSE06": 0.53}}], "other_atoms_within_4_Å": {"columns": "the atom (and its neighbours), its distance from the defect in Å, C_Q in MHz in the perfect film in r²SCAN, the same here in r²SCAN, LAK and HSE06, and η here in r²SCAN", "rows": ["O 156 (In2Zn, was In2GaZn) 1.69 1.82 -1.84 -1.68 -1.93 0.41", "Zn 53 (4 O) 1.86 17.3 32.9 33.5 33.5 0.69", "In 10 (5 O, was 6 O) 2.19 209 -315 -311 -332 0.90", "In 11 (5 O, was 6 O) 2.27 147 165 163 174 0.82", "O 129 (InZn3) 2.60 1.51 -1.91 -1.79 -1.94 0.73", "O 76 (InZn2) 2.60 4.50 2.75 2.51 2.93 0.84", "O 152 (In4) 2.67 2.37 -2.32 -2.19 -2.44 0.81", "O 97 (In2GaZn) 2.87 1.48 -1.60 -1.50 -1.67 0.39", "O 103 (In3Zn) 2.95 3.22 3.23 3.00 3.45 0.64", "O 83 (In2GaZn) 3.06 3.54 3.50 3.22 3.65 0.91", "O 163 (Zn4) 3.54 2.23 -3.15 -3.05 -3.25 0.77", "Zn 54 (4 O) 3.57 -17.7 -18.7 -18.9 -19.3 0.54", "In 14 (5 O) 3.58 248 261 259 274 0.38", "O 109 (In2Zn2) 3.61 2.29 -2.92 -2.83 -3.01 0.79", "Zn 52 (4 O) 3.67 -13.6 -14.1 -14.4 -14.7 0.45", "In 33 (7 O) 3.87 -286 -259 -258 -273 0.38", "O 77 (In3Zn) 3.90 3.00 -2.60 -2.40 -2.76 0.46", "In 15 (5 O) 3.99 -206 -169 -166 -180 0.62"]}, "run_times": ["r²SCAN ground state, with core levels and field gradients, in VASP, 2 runs (167 to 168 atoms): 529 to 615 s each on 16 vCPUs (AMD EPYC, Intel Xeon).", "LAK ground state, with core levels and field gradients, in VASP (167 atoms): 531 s on 16 vCPUs (Intel Xeon).", "HSE06 ground state, with core levels and field gradients, in VASP (167 atoms): 3,116 s on 16 vCPUs (AMD EPYC)."]}